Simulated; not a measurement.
{"formula": "PtS2", "space_group": "R-3m", "property": "lattice thermal conductivity", "of": {"temperature_K": 300}, "method": {"name": "the phonons' Boltzmann equation with three-phonon, four-phonon and isotope scattering, and wave-like tunnelling between branches, on forces from r²SCAN+rVV10", "program": "The DFT code, phono3py 4.13 and FourPhonon 1.3, with our own scripts for the force constants", "known_error": "In our test of r²SCAN+rVV10 near 300 K on 14 crystals of layers or chains, and none of molecules, it was typically a factor of 1.4 from the measured value, and mostly too high."}, "notes": ["The conductivity is a mean over directions, for the perfect lattice as it is at 0 K, whether or not that survives to this temperature.", "The force constants were fitted to the forces in 124 randomly displaced supercells, with Born charges found by perturbation theory with r²SCAN.", "Across weak bonds the value is the least sure: in three layered crystals, other random supercells moved it by 11 to 24%, and the ratio of the best direction to the worst by up to 37%.", "The strongest bonds set the cubic forces' share, which says little of a loosely held atom.", "The carriers' medians are weighted by the heat that each mode carries, and that of the free path needn't be the product of the other two. These medians follow whichever modes still carry the heat, so more scattering can raise them.", "The carriers' speed along a direction is only its part that way, and the figures that name no direction are of the mean.", "Branches are counted from the lowest at each wavevector.", "The phonons' mesh has 2,025 wavevectors, and a listed mode's share of the heat is that of all its equivalent wavevectors together. The modes nearest Γ also stand for the longer waves that the mesh misses, so their shares, and those of the lowest frequencies, depend on the mesh.", "The grains' walls are taken to scatter every phonon. The values by axis within one grain include tunnelling.", "An element's sites are numbered in the order in which the structure lists them.", "Wavevectors q are in the reciprocal axes of the conventional cell.", "The values leave out spin–orbit coupling."], "caution": "The crystal's structure or ground state is in some doubt; see the notes after the results.", "values": {"conductivity_W_per_m_K": 86, "conductivity_by_axis_W_per_m_K": {"a": 130, "b": 130, "c": 1.6}, "isotopically_pure_conductivity_W_per_m_K": 88, "conductivity_in_100_nm_grains_W_per_m_K": 28, "conductivity_by_axis_within_one_100_nm_grain_W_per_m_K": {"a": 41, "b": 41, "c": 0.73}, "frequency_below_which_heat_is_carried_in_100_nm_grains_cm-1": {"50%": 96, "90%": 153}, "percent_of_heat_by_the_lowest_three_branches_in_100_nm_grains": 48, "lattice_thermal_diffusivity_mm2_per_s": 46, "isochoric_heat_capacity_MJ_per_m3_K": 1.88, "heat_carriers": {"median_free_path_nm": 220, "median_speed_km_per_s": 3.0, "median_lifetime_ps": 53, "percent_of_heat_capacity_that_carries_half_the_heat": 5.2}, "heat_carriers_along_the_best_direction": {"median_speed_km_per_s": 2.7, "median_lifetime_ps": 52, "percent_of_heat_capacity_that_carries_half_the_heat": 3.5}, "heat_carriers_along_the_worst_direction": {"median_speed_km_per_s": 0.87, "median_lifetime_ps": 66, "percent_of_heat_capacity_that_carries_half_the_heat": 0.23}, "frequency_below_which_heat_is_carried_cm-1": {"50%": 91, "90%": 138}, "percent_of_heat_by_frequency_cm-1": {"0 to 40": 10, "40 to 60": 10, "60 to 80": 18, "80 to 100": 26, "100 to 120": 16, "120 to 140": 11, "140 to 160": 6, "over 160": 4}, "percent_of_heat_by_branch": {"1": 12, "2": 14, "3": 23, "4": 14, "5": 20, "6": 16, "7 to 18": 1}, "modes_that_carry_the_most_heat": [{"branch": 2, "at": "q = (1/15, 0, 0)", "equivalent_wavevectors": 6, "frequency_cm-1": 22, "speed_km_per_s": 3.0, "lifetime_ps": 310, "percent_of_heat": 1.1}, {"branch": 2, "at": "q = (1/15, 0, 1/3)", "equivalent_wavevectors": 6, "frequency_cm-1": 22, "speed_km_per_s": 3.0, "lifetime_ps": 330, "percent_of_heat": 1.0}, {"branch": 5, "at": "q = (1/15, 1/15, 1/3)", "equivalent_wavevectors": 12, "frequency_cm-1": 64, "speed_km_per_s": 4.8, "lifetime_ps": 83, "percent_of_heat": 0.9}, {"branch": 3, "at": "q = (1/15, 0, 0)", "equivalent_wavevectors": 6, "frequency_cm-1": 36, "speed_km_per_s": 3.8, "lifetime_ps": 130, "percent_of_heat": 0.7}, {"branch": 5, "at": "q = (1/15, 1/15, 2/3)", "equivalent_wavevectors": 12, "frequency_cm-1": 64, "speed_km_per_s": 4.8, "lifetime_ps": 75, "percent_of_heat": 0.7}, {"branch": 5, "at": "q = (1/15, 1/15, 1)", "equivalent_wavevectors": 12, "frequency_cm-1": 65, "speed_km_per_s": 4.7, "lifetime_ps": 67, "percent_of_heat": 0.6}, {"branch": 2, "at": "q = (0, 1/15, 1/3)", "equivalent_wavevectors": 6, "frequency_cm-1": 23, "speed_km_per_s": 3.0, "lifetime_ps": 200, "percent_of_heat": 0.6}, {"branch": 5, "at": "q = (1/15, 1/15, 4/3)", "equivalent_wavevectors": 12, "frequency_cm-1": 65, "speed_km_per_s": 4.6, "lifetime_ps": 67, "percent_of_heat": 0.6}], "heat_capacity_weighted_anharmonic_linewidth_percent_of_frequency": 0.24, "cubic_forces_at_classical_thermal_displacements_percent_of_harmonic": 13, "four_phonon_percent_of_heat_carrying_phonons_scattering": 5, "tunnelling_percent_of_conductivity": 0}, "measured": ["Measured on PtS2 (P-3m1): thermal conductivity 85.6 W/(m K) (film, 4 nm, in the basal plane, 295 K, optothermal Raman)."], "structure": {"cell": {"a": 3.54, "c": 31.952}, "sites": [["Pt", "6c", 0, 0, 0.0805], ["S", "6c", 0, 0, 0.214], ["S", "6c", 0, 0, 0.3754]], "relaxed_in": "r²SCAN+rVV10", "starting_structure": "a calculated one from the Open Quantum Materials Database"}, "ground_state": {"method": "r²SCAN+rVV10", "program": "dft", "energy_above_hull_meV_per_atom": 0, "magnetic_order": "none"}, "notes_on_the_results": {"notes": ["The conductivity would be 10% higher without four-phonon scattering, and 31% lower in the relaxation-time approximation.", "Our own correction for the longest sound waves, which phono3py's mesh samples poorly, gives 3% of the conductivity.", "By the fitted force constants, the lowest optical mode at Γ is 29 cm⁻¹, moving the atoms mostly perpendicular to c, with 77% of its kinetic energy on Pt and 23% on S (12% on S1 and 11% on S2); and the lowest mode of the waves that double the cell, at q = (0, 0, 3/2), is 15 cm⁻¹, moving the atoms mostly perpendicular to c, with 75% of its kinetic energy on Pt and 25% on S (12% on S2 and 12% on S1). Under 40 cm⁻¹ the fit can be off by tens of cm⁻¹, and can hide a weak instability. A mode can be low because its atoms are heavy, so these shares needn't show which atom is held most loosely.", "A separate calculation of its harmonic spectrum, by frozen waves, found no imaginary mode at its own wavevectors.", "The remaining notes are on the crystal's structure and ground state.", "At its size, the gap in r²SCAN+rVV10 is typically 20 to 40% too narrow, by our tests, and can be under half the real one."]}, "run_times": {"this_property": ["Drawing of randomly displaced supercells: 1 s on 4 vCPUs (AMD EPYC).", "r²SCAN+rVV10 single point, 92 runs: from 5 s (24 atoms, 20 k-points) to 12 s (30 atoms, 24 k-points) on 16 vCPUs (AMD EPYC), summing to 13 min.", "r²SCAN+rVV10 single point, 36 runs: from 8 s (18 atoms, 18 k-points) to 20 s (24 atoms, 15 k-points) on 4 vCPUs (AMD EPYC), summing to 7.7 min.", "r²SCAN DFPT permittivity and Born charges with their ground state (6 atoms, 196 k-points, further k-points of its own for the field's response): 18 s on 16 vCPUs (AMD EPYC).", "phono3py and FourPhonon, phonon Boltzmann transport with three-phonon scattering and randomly sampled four-phonon processes, after a fit of force constants to given forces (6 atoms, 2,025 three-phonon q-points): 7.2 min on 16 vCPUs (AMD EPYC).", "Together these used 6.0 vCPU-hours."]}}